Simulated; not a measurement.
{"formula": "TiCu2", "space_group": "Cmcm", "property": "shifts of the vibrations at Γ with pressure", "method": {"name": "harmonic modes at Γ, from force constants by displacements in r²SCAN, in cells with 2% less and more volume, with the shape and atoms relaxed, in the same magnetic order", "program": "The DFT code, with our own scripts for the modes and their slopes", "known_error": "In our only test on a metal, Sb, the slope was nearly twice the measured one, while in 14 insulators without moments, half of 62 measured slopes, all under 10 cm⁻¹ per GPa, were met within 0.4."}, "notes": ["A Grüneisen parameter is −d ln ν/d ln V, and a slope is that times the frequency over the bulk modulus, both at zero pressure and 0 K.", "In our tests, two codes' Grüneisen parameters differed by up to 0.15 for lines above 170 cm⁻¹, and mostly by up to 0.4 for those from 90 to 150, and none under 90 was compared. For a line near 90 cm⁻¹ that pressure softens fast, they were −5.9 and −4.4.", "The k-points can move a metal's low modes far: in our tests a denser mesh raised one by half in one metal, and made a large imaginary one real in another.", "The remaining notes are on the crystal's structure and ground state.", "r²SCAN can give a metal moments that are too large, or that the real one lacks, and can choose the wrong order."], "caution": "Some of these results are doubtful; see the notes after them.", "values": {"highest_mode_slope_cm-1_per_GPa": 3.3, "highest_mode_gruneisen_parameter": 1.82, "least_gruneisen_parameter_of_modes_from_50_cm-1": 1.1, "modes": [{"frequency_cm-1": 93, "symmetry": "Ag", "allowed_in": "Raman", "gruneisen_parameter": 2.4, "slope_cm-1_per_GPa": 1.5, "kinetic_energy_and_motion": "Cu 83%, Ti 17%"}, {"frequency_cm-1": 134, "symmetry": "Au", "allowed_in": "neither Raman nor infrared", "gruneisen_parameter": 2.4, "slope_cm-1_per_GPa": 2.2, "kinetic_energy_and_motion": "Cu 100%"}, {"frequency_cm-1": 134, "symmetry": "B1g", "allowed_in": "Raman", "gruneisen_parameter": 1.1, "slope_cm-1_per_GPa": 1.0, "kinetic_energy_and_motion": "Cu 78%, Ti 22%"}, {"frequency_cm-1": 157, "symmetry": "B3g", "allowed_in": "Raman", "gruneisen_parameter": 1.9, "slope_cm-1_per_GPa": 2.0, "kinetic_energy_and_motion": "Cu 67%, Ti 33%"}, {"frequency_cm-1": 183, "symmetry": "B2u", "allowed_in": "infrared", "gruneisen_parameter": 1.95, "slope_cm-1_per_GPa": 2.4, "kinetic_energy_and_motion": "Cu 100%"}, {"frequency_cm-1": 187, "symmetry": "B2g", "allowed_in": "Raman", "gruneisen_parameter": 1.76, "slope_cm-1_per_GPa": 2.2, "kinetic_energy_and_motion": "Cu 100%"}, {"frequency_cm-1": 193, "symmetry": "B1g", "allowed_in": "Raman", "gruneisen_parameter": 1.87, "slope_cm-1_per_GPa": 2.4, "kinetic_energy_and_motion": "Cu 95%"}, {"frequency_cm-1": 199, "symmetry": "Ag", "allowed_in": "Raman", "gruneisen_parameter": 1.9, "slope_cm-1_per_GPa": 2.5, "kinetic_energy_and_motion": "Cu 96%"}, {"frequency_cm-1": 202, "symmetry": "B3u", "allowed_in": "infrared", "gruneisen_parameter": 2.14, "slope_cm-1_per_GPa": 2.9, "kinetic_energy_and_motion": "Cu 100%"}, {"frequency_cm-1": 224, "symmetry": "B1u", "allowed_in": "infrared", "gruneisen_parameter": 1.38, "slope_cm-1_per_GPa": 2.1, "kinetic_energy_and_motion": "Ti 73%, Cu 27%"}, {"frequency_cm-1": 236, "symmetry": "B2u", "allowed_in": "infrared", "gruneisen_parameter": 1.59, "slope_cm-1_per_GPa": 2.5, "kinetic_energy_and_motion": "Ti 73%, Cu 27%"}, {"frequency_cm-1": 250, "symmetry": "B1g", "allowed_in": "Raman", "gruneisen_parameter": 1.84, "slope_cm-1_per_GPa": 3.1, "kinetic_energy_and_motion": "Ti 72%, Cu 28%"}, {"frequency_cm-1": 260, "symmetry": "Ag", "allowed_in": "Raman", "gruneisen_parameter": 2.0, "slope_cm-1_per_GPa": 3.5, "kinetic_energy_and_motion": "Ti 79%, Cu 21%"}, {"frequency_cm-1": 274, "symmetry": "B3u", "allowed_in": "infrared", "gruneisen_parameter": 1.86, "slope_cm-1_per_GPa": 3.4, "kinetic_energy_and_motion": "Ti 73%, Cu 27%"}, {"frequency_cm-1": 274, "symmetry": "B3g", "allowed_in": "Raman", "gruneisen_parameter": 1.82, "slope_cm-1_per_GPa": 3.3, "kinetic_energy_and_motion": "Ti 67%, Cu 33%"}], "bulk_modulus_GPa": 149, "percent_change_of_axes_for_1_percent_of_volume": {"a": 0.37, "b": 0.27, "c": 0.35}}, "structure": {"cell": {"a": 7.958, "b": 4.523, "c": 4.374}, "sites": [["Ti", "4c", 0, 0.2044, 0.25], ["Cu", "8g", 0.1733, 0.6871, 0.25]], "relaxed_in": "r²SCAN", "starting_structure": "a calculated one from the Materials Project"}, "ground_state": {"method": "r²SCAN", "program": "dft", "energy_above_hull_meV_per_atom": 0, "magnetic_order": "antiferromagnetic"}, "notes_on_the_results": {"notes": ["If it's really a metal, free electrons largely hide the infrared lines.", "A separate calculation of its harmonic spectrum, by frozen waves, found no imaginary mode at its own wavevectors."]}, "run_times": {"this_property": ["r²SCAN relaxation in a fixed cell, 6 runs (12 atoms, 576 k-points, spin-polarised): from 16 s (1 step) to 36 s (4 steps) on 16 vCPUs (AMD EPYC), summing to 2.5 min.", "r²SCAN finite-difference Γ-point phonons with their ground state, 3 runs (12 atoms, 576 k-points, spin-polarised): 13 to 16 min each on 16 vCPUs (AMD EPYC), summing to 43 min.", "Together these used 12 vCPU-hours."]}}